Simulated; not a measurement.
{"step": "BH2OC(CF3)(CHC(CF3)(O))* → BHOC(CF3)(CHC(CF3)(O))* + H*", "face": "Cu(111)", "about": "Part of a network of reactions for the thermal atomic layer deposition of Cu on itself. The slab was cut from the crystal at rev-vdW-DF2's lattice (a = 3.608 Å), and is 6.2 Å thick, with its lowest 50% of atoms held. In rev-vdW-DF2's tests of this slab with Cl, CO and an adatom, a finer k-mesh than the energies' moved an energy of adsorption by up to 0.02 eV (1.4%), a wider cell (where the site was the same) by 0.03 eV (2.2%), and more held layers by 0.04 eV (3.0%), where the percentages are of those energies' mean size.", "method": "Plane-wave PAW DFT in our DFT code. rev-vdW-DF2 made the structures and vibrations, from starts that learned potentials proposed, and r²SCAN+rVV10, optB88-vdW and RPBE are single points on those structures. optB88-vdW is close kin to rev-vdW-DF2, so their agreement shows little, and RPBE has no dispersion, so it binds large fragments too weakly. A star marks what is adsorbed. Each fragment is alone in its cell on a clean face, where a film that grows is crowded and rough. Energies are electronic, with no zero-point energy unless they say so. The slab is Cu100, with its lowest 50 atoms held, in a cell of 1.41 nm² by 25 Å, with a dipole correction. Its k-mesh is 2×2 shifted for structures and 3×3 shifted for energies, which are extrapolated from a Gaussian smearing of 0.2 eV. Each energy had a search for lower electronic states. rev-vdW-DF2's also tested for a magnet, and the other methods have spin only where it found one. Wavenumbers are with the slab held still, so by the reduced mass the stretch of a bond to one of its atoms is too low, by up to about half where that atom is much the lighter. Reactants and products are each at their lowest found, and apart, from runs that aren't among those timed here. Free molecules and solids were relaxed in rev-vdW-DF2 too, in cells and meshes of their own, and each method has one cutoff for them and the slab. Atoms count as bonded within 1.22 times the sum of their covalent radii plus 0.1 Å, and hollows of different stacking aren't told apart.", "search": "The learned potential PET-MAD began 18 scans and 40 guesses with the bonds half made, and refined the lowest, which it also tried at 24 other places. Another learned potential climbed from 32 copies of the lowest tops. DFT tried 3 of the lowest paths, and a lower one may exist. Moves between sites and conformers are taken to be faster than the step. One calculator jumped between all these structures, which is the likely cause of any warning on its trajectory's energy.", "known_errors": ["Against 15 barriers of small molecules on Ru, Rh, Ir and NiAl, derived from measurements (three are those of functionals that match molecular beams, one of them RPBE), the mean absolute error was 0.41 eV (46% of the mean size) in rev-vdW-DF2, 0.50 (55%) in r²SCAN+rVV10, 0.35 (39%) in optB88-vdW and 0.16 (18%) in RPBE. On average rev-vdW-DF2 put the 7 from the gas 0.56 eV (77%) too low, the 5 splittings on the surface 0.29 eV (31%) too low and the 3 recombinations 0.28 eV (22%) too high. In rev-vdW-DF2, 29 differences between them of over 0.2 eV (0.87 on average) were 58% off, and 86% had the right sign. So rev-vdW-DF2 missed our pass mark (0.2 eV and 25%, with differences under 50% off and 85% right in sign). RPBE met it. Trends between faces are barely tested. No measured case had a halogen, a precursor or a large ligand, or was on Mo or a silicide.", "A random 162 steps were searched again on PET-MAD alone, about three times as hard and from another seed. In rev-vdW-DF2 its top was over 0.1 eV lower (about 14% of a typical barrier) in 24, and that much higher in 11. Only 10 of the lower ones were converged saddles that lead to the products, and those were at most 0.5 eV lower.", "As a test of the program alone, VASP made r²SCAN+rVV10 single points on the same structures for 1099 steps of smaller fragments without spin. Its barriers differed from our DFT code's by a mean 0.004 eV (0.6% of their mean size), and by at most 0.03."], "outcome": "The top is a saddle that was converged on DFT's forces, with a negative curvature along its mode. DFT relaxations from its two sides gave the structures before and after it. Those could stop at 0.05 eV/Å, so either may be a shelf and no true minimum.", "in_rev-vdW-DF2": {"apart": {"BH2OC(CF3)(CHC(CF3)(O))*": "B to 3 Cu; H to 1 Cu; O to 1 Cu", "BHOC(CF3)(CHC(CF3)(O))*": "B to 3 Cu; C to 1 Cu (×2); O to 2 Cu", "H*": "H to 3 Cu"}, "along_the_path": {"before": {"eV_against_the_top_on_the_structures_mesh": -0.26, "parting_B1–H2_Å": 1.27, "bonded": "B to 1 Cu; H to 1 Cu; C to 1 Cu (×3); O to 2 Cu"}, "top": {"eV_against_the_top_on_the_structures_mesh": 0.0, "parting_B1–H2_Å": 1.75, "bonded": "B to 3 Cu; H to 1 Cu; C to 1 Cu (×2); O to 2 Cu"}, "after": {"eV_against_the_top_on_the_structures_mesh": -0.23, "parting_B1–H2_Å": 2.68, "bonded": "B to 3 Cu; H to 3 Cu; C to 1 Cu (×2); O to 2 Cu"}}, "at_the_top": {"bonds_to_the_slab_Å": {"B1–Cu(s)": [2.07, 2.28, 2.36], "H2–Cu(s)": [1.6], "C5–Cu(s)": [2.07], "C8–Cu(s)": [2.25], "O9–Cu(s)": [2.08, 2.17]}, "own_bonds_Å": {"B1–H3": 1.23, "B1–O4": 1.37, "O4–C5": 1.43, "C5–C6": 1.46, "C6–C8": 1.4, "C8–O9": 1.33, "C8–C10": 1.53, "C10–F11": 1.35, "C10–F12": 1.35, "C10–F13": 1.36, "C5–C14": 1.52, "C14–F15": 1.36, "C14–F16": 1.36, "C14–F17": 1.36}, "bader_charge_e": -1.16, "bader_charges_e": {"B1": 1.32, "O4": -1.27, "C5": 0.36, "C6": -0.07, "C8": 0.6, "O9": -1.07, "C10": 1.73, "F11": -0.61, "F12": -0.64, "F13": -0.65, "C14": 1.72, "F15": -0.61, "F16": -0.64, "F17": -0.65}, "work_function_eV": {"clean": 5.04, "with_it": 5.34}, "d_band_centre_of_the_bonded_atoms_when_clean_eV": -2.45, "largest_move_of_a_slab_atom_Å": 0.14, "wavenumbers_cm-1": "662i 32 44 51 56 68 81 90 119 135 183 194 206 254 272 310 318 332 349 377 402 425 463 504 539 542 548 588 616 653 706 728 750 803 830 932 998 1024 1055 1069 1076 1088 1146 1170 1182 1216 1307 1434 1440 2347 3087", "structure_Å": "B1 0.00 0.00 1.66; H2 1.68 0.02 1.18; H3 -0.08 1.12 2.14; O4 -0.30 -1.03 2.52; C5 -0.42 -2.40 2.15; C6 -1.78 -2.91 2.30; H7 -1.89 -3.91 2.72; C8 -2.94 -2.15 2.17; O9 -2.99 -0.91 1.69; C10 -4.13 -2.57 3.05; F11 -3.99 -2.04 4.29; F12 -4.22 -3.92 3.18; F13 -5.32 -2.13 2.57; C14 0.58 -3.16 3.02; F15 0.35 -2.96 4.34; F16 1.86 -2.77 2.79; F17 0.51 -4.50 2.81; Cu(s) -0.40 1.59 0.08; Cu(s) 0.93 -0.63 -0.08; Cu(s) -1.63 -0.55 0.04; Cu(s) -0.31 -2.88 0.13; Cu(s) -2.93 -2.99 0.09; Cu(s) -4.23 -0.64 0.04"}}, "notes": ["Whatever has over nine atoms other than H is in a wider cell than the rest. Each energy is taken against its own cell's clean slab.", "In RPBE the reactant lies above the free molecule at this structure, so that method's rates here mean little.", "No barrier was sought between the gas and its adsorbed state."], "run_times": ["a search for a fragment's poses with the learned potential PET-MAD (117 atoms): 1,310 s on 16 vCPUs (Intel Xeon).", "a search for a step's saddles with the learned potential PET-MAD (117 atoms): 736 s on 16 vCPUs (AMD EPYC).", "rev-vdW-DF2 search for a saddle and its ends in our DFT code, with the learned potential PET-MAD choosing the steps, 2 runs (117 atoms): 1,361 to 1,701 s each on 16 vCPUs (AMD EPYC, Intel Xeon).", "rev-vdW-DF2 relaxation of a slab in our DFT code (100 atoms): 52 s on 16 vCPUs (AMD EPYC).", "rev-vdW-DF2 single point on a slab in our DFT code, with a search for lower electronic states, 3 runs (100 to 117 atoms): 39 to 1,860 s each on 16 vCPUs (AMD EPYC, Intel Xeon).", "r²SCAN+rVV10 single point on a slab in our DFT code, with a search for lower electronic states, 2 runs (100 to 117 atoms): 264 to 354 s each on 16 vCPUs (AMD EPYC).", "optB88-vdW single point on a slab in our DFT code, with a search for lower electronic states, 2 runs (100 to 117 atoms): 98 to 194 s each on 16 vCPUs (AMD EPYC, Intel Xeon).", "RPBE single point on a slab in our DFT code, with a search for lower electronic states, 2 runs (100 to 117 atoms): 118 to 268 s each on 16 vCPUs (Intel Xeon).", "searches for saddles and their ends with a learned potential, and not DFT (117 atoms): 22 s on one shared H100.", "rev-vdW-DF2 force constants of an adsorbate by finite differences in our DFT code, 3 runs (117 atoms): 1,160 to 2,681 s each on 16 vCPUs (AMD EPYC, Intel Xeon)."]}